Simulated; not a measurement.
{"formula": "GaNbO4", "space_group": "C2/m", "property": "doping limits", "method": {"name": "r²SCAN supercells of the charged native defects, at one k-point, relaxed in VASP, given their energies by single points in our DFT code, corrected for their size, and set against HSE06's band edges", "program": "VASP 6.6.1 for the supercells' structures, with our DFT code for their energies, our DFT code for the band edges and the permittivity, and pydefect 0.10.1 for the correction", "known_error": "Where two crystals' limits differed by 0.75 eV or more, the one with the lower value had reached the higher measured carrier density in 26 of 26 p-type pairs, mostly against three oxides, and 36 of 47 n-type ones, and in wide gaps the limits can be too hopeful by 0.7 eV or more. Those tests had VASP's energies for the supercells, and not our DFT code's. The cells weren't relaxed again in our DFT code, which would usually change the energies only slightly."}, "notes": ["The limits are from vacancies of Ga, Nb and O; interstitial Ga, Nb and O; the antisites O on Ga, O on Nb, Ga on O, Nb on O, Nb on Ga and Ga on Nb. Of the sites of O, only three were calculated. Net charges are in brackets, with any spin. With its electrons paired, each is taken at its usual charges, or, if it has none, at growing charges of both signs, up to one that is too great for it, and beyond 4 only as far as its ions' full charges lead. Unpaired electrons are tried where one of those states has a level for them. A listed state needn't be the defect's stable one anywhere in the gap, and at a high charge may include carriers that the host traps beside it. The supercell has 72 atoms, and its images lie 9.5 Å apart. There, at one mean-value k-point, away from Γ, VASP relaxed 132 defect structures with PBEsol, and then, with r²SCAN, each defect's best at each charge that it held. A relaxation stops, often at its first step in the second functional, once it is predicted to gain under 4 meV more in the first or 8 meV in the second, and that gain is counted. One that runs out of steps may have up to 50 meV left. The size correction (after Kumagai and Oba) uses a static permittivity of 11.7 to 18.9 by axis.", "A limit is the Fermi level at which the first of these native defects costs nothing, and says nothing of whether a dopant dissolves or is shallow.", "Aligned by the mean electrostatic potential, HSE06's valence-band top lies 0.73 eV below r²SCAN's, and its conduction-band bottom 0.39 eV above r²SCAN's, whose gap is 4.00 eV with the supercell's settings. HSE06 can make a gap this wide too narrow, and both limits too hopeful. In our tests the limits were up to 0.7 eV too hopeful in main-group oxides and nitrides, and the gaps fell shortest in salts, while those of titanates and a tantalate were about right. The chemical potentials are bounded by the crystal's competing phases, calculated in our DFT code with r²SCAN at 0 K, and by O₂ at 1000 K and 1 bar, with free energies from CODATA and the NIST-JANAF tables. Any lower form of its own formula is ignored.", "The remaining notes are on the crystal's structure and ground state.", "In a wide-gap oxide of Ti, V, Nb, Ta, Mo or W, the gap in r²SCAN is typically 0 to 15% below the measured edge of absorption, by our tests."], "structure": {"cell": {"a": 12.491, "b": 3.795, "c": 6.622, "beta": 107.9}, "sites": [["Ga", "4i", 0.1976, 0, 0.316], ["Nb", "4i", 0.1035, 0, 0.7323], ["O", "4i", 0.0543, 0, 0.3649], ["O", "4i", 0.1379, 0, 0.0162], ["O", "4i", 0.259, 0, 0.6454], ["O", "4i", 0.3621, 0, 0.2979]], "relaxed_in": "r²SCAN", "starting_structure": "a measured one from the Crystallography Open Database"}, "values": {"host_band_gap_eV": 5.12, "p_type_limit_above_valence_band_eV": 2.33, "n_type_limit_below_conduction_band_eV": 0.16, "growth_for_these_limits": "the best for each doping", "are_only_lower_bounds": true}, "ground_state": {"method": "r²SCAN", "program": "our DFT code", "energy_above_hull_meV_per_atom": 0, "magnetic_order": "none"}, "notes_on_the_results": {"notes": ["The formation energies and limits are from single points in our DFT code with r²SCAN, at the same k-point, on the structures that VASP relaxed in that functional. The elements' energies are our DFT code's too, as the chemical potentials are. The structures, the spins and the orbitals that decide which states count are VASP's. So are r²SCAN's own gap and band edges above, and the energy by which the perfect crystal traps a carrier, which therefore compares only roughly with the energies here.", "p-type limit: 2.33 eV, counted from the valence-band top into the gap. With the Fermi level there, Nb on Ga (2+) costs nothing. This is in the growth that favours p-type doping most, with chemical potentials, counted from the elements at 0 K, of −3.57 eV for Ga, −7.43 eV for Nb and −1.10 eV for O, in equilibrium with O₂ gas at 1000 K and 1 bar and solid Ga₂O₃ from the Materials Project.", "In that growth, with the Fermi level at the valence-band top, the formation energies, in the order in which the donors would pin it, are −4.66 eV for Nb on Ga (2+), −2.78 eV for the O vacancy (2+), an uncertain amount for Nb on O (7+), −6.10 eV for Ga on O (5+), −4.33 eV for interstitial Nb (4+, spin 1/2), −6.31 eV for Nb on O (6+, spin 1/2), −0.77 eV for Nb on Ga (+, spin 1/2), −3.05 eV for Ga on O (4+, spin 1/2), −3.19 eV for Nb on O (5+), −1.70 eV for Ga on O (3+), −0.77 eV for interstitial Ga (2+, spin 1/2), −0.58 eV for Nb on O (4+, spin 1/2), 2.51 eV for Nb on O (3+), 1.97 eV for Ga on O (2+, spin 1/2), 1.29 eV for the O vacancy (+, spin 1/2), 5.99 eV for O on Ga (3+), 4.69 eV for O on Ga (2+, spin 1/2), 5.71 eV for Nb on O (2+, spin 1/2), 5.52 eV for Ga on O (+), 5.74 eV for O on Ga (+, spin 1), 8.39 eV for O on Nb (+, spin 1) and 9.04 eV for Nb on O (+). The energy of interstitial Ga (+) isn't given, since its structure may not be the lowest. The energy of interstitial Nb (5+) isn't given, since its structure may not be the lowest. The energy of interstitial Ga (3+) isn't given, since its structure may not be the lowest. Where an amount is called uncertain, the potentials at the distant atoms, on which its correction for the supercell's size is aligned, disagree among themselves. Where a defect costs more at a greater charge, by these energies it never takes that charge with the Fermi level in the gap. Nb on Ga (2+) has 6 O at 1.87 to 2.19 Å, where Ga had 6 O at 1.89 to 2.10 Å.", "n-type limit: 0.16 eV, counted from the conduction-band bottom into the gap. With the Fermi level there, the Ga vacancy (3−) costs nothing. By HSE06's edges that is too near the edge to tell whether n-type doping is hindered. This is in the growth that favours n-type doping most, with chemical potentials, counted from the elements at 0 K, of −0.09 eV for Ga, −1.51 eV for Nb and −3.45 eV for O, in equilibrium with solid GaO from our own calculations and solid Nb₁₂O₂₉ from the Materials Project. The limit depends on how stable solid GaO really is, for which only a predicted structure was used.", "In that growth, with the Fermi level at the conduction-band bottom, the formation energies, in the order in which the acceptors would pin it, are −0.49 eV for the Ga vacancy (3−), −0.08 eV for Ga on Nb (2−), an uncertain amount for the Nb vacancy (5−), 2.93 eV for Ga on O (3−), an uncertain amount for the Nb vacancy (4−, spin 1/2), 3.68 eV for O on Ga (3−), 2.65 eV for Ga on O (2−, spin 1/2), 2.93 eV for the Ga vacancy (2−, spin 1/2), 4.43 eV for Nb on O (3−), 7.50 eV for O on Nb (5−), 8.60 eV for O on Nb (4−, spin 1/2), 4.57 eV for Nb on O (2−, spin 1/2), 2.71 eV for Ga on Nb (−, spin 1/2), 2.97 eV for interstitial O (−, spin 1/2), 3.05 eV for Ga on O (−, spin 1), 9.20 eV for O on Nb (3−), 6.40 eV for O on Ga (2−, spin 1/2), 4.67 eV for Nb on O (−), 10.73 eV for O on Nb (2−, spin 1/2), 9.62 eV for O on Ga (−) and 14.08 eV for O on Nb (−). The energy of interstitial O (2−) isn't given, since its structure may not be the lowest. Where an amount is called uncertain, the potentials at the distant atoms, on which its correction for the supercell's size is aligned, disagree among themselves. Where a defect costs more at a greater charge, by these energies it never takes that charge with the Fermi level in the gap. For O on Ga (5−) there is only a rough estimate from PBEsol, by which it would pin the Fermi level later. Around the Ga vacancy (3−), its 6 nearest O (at first 1.89 to 2.10 Å away) move by up to 0.3 Å outwards.", "O on Nb (3+) and O on Nb (2+) are left out, since each doesn't hold that charge here, and takes electrons from the valence band or from distant atoms. The Ga vacancy (4−), O on Nb (7−), O on Nb (6−), Ga on Nb (4−) and Ga on Nb (3−) are left out, since each doesn't hold that charge here, and gives electrons to the conduction band or to distant atoms. Whether a defect holds a charge was tested only in PBEsol or r²SCAN, so a state that is left out might be held with the Fermi level between r²SCAN's band edge and HSE06's. The n-type limit lies beyond r²SCAN's own band edge, so such a state could pin the Fermi level sooner. One of the runs for O on Nb (5−) gave no usable energy, so a cheaper form may have been missed. A hole or an electron in a wide orbital that is made of a band's own states is taken to move with that band's edge from r²SCAN to HSE06. The formation energies above include that change, which is 1.46 eV for O on Ga (3+).", "A self-trapped electron in the perfect crystal, which isn't counted here, costs nothing with the Fermi level 0.35 eV below the conduction-band bottom, by VASP, so it may pin the Fermi level there first.", "The remaining notes are on the crystal's structure and ground state.", "The crystal's relaxation began in space group C2 with 12 atoms in the primitive cell, and ended within 0.03 Å of the higher symmetry of space group C2/m."]}, "run_times": {"this_property": ["Our DFT code, r²SCAN single point, 49 runs: from 6 s (12 atoms, 72 k-points) to 2.9 min (72 atoms, 1 k-point, spin-polarised, charged cell) on 4 vCPUs, summing to 46 min.", "Our DFT code, HSE06 single point with band energies (12 atoms, 36 k-points, bands at 6 k-points): 44 s on 16 vCPUs (AMD EPYC).", "Our DFT code, r²SCAN single point with band energies (12 atoms, 135 k-points, bands at 4 k-points): 9 s on 4 vCPUs (AMD EPYC).", "Our DFT code, r²SCAN DFPT Γ-point phonons, permittivity and Born charges with their ground state (12 atoms, 72 k-points, further k-points of its own for the field's response): 23 s on 16 vCPUs (AMD EPYC).", "pydefect, finite-size charge corrections, 183 runs: 1 to 3 s each on 4 vCPUs, summing to 7.3 min.", "Its runs, timed or not, include those on the perfect crystal, and any on an element, but not those behind its hull of competing phases."]}}